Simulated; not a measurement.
{"formula": "C5H7N3O3", "space_group": "P2_1/c", "property": "band gap", "method": {"name": "HSE06, without phonons or spin–orbit coupling, but for the values that name the coupling", "program": "dft", "known_error": "In our tests on crystals of molecules or rare-gas atoms, HSE06's gap was 2 to 4.6 eV narrower than our G₀W₀'s and 3.8 narrower than one measured band gap, though 0.3 above one edge of absorption."}, "notes": ["The nitrate ion also absorbs light near 4.1 eV, by an excitation within the ion, which a band gap leaves out (in water at 303 nm: Holliman et al., 2017, Sci. Rep. 7, 11105).", "Coordinates of k are in the reciprocal axes of the conventional cell."], "structure": {"cell": {"a": 9.192, "b": 6.729, "c": 10.547, "beta": 94.64}, "sites": [["C", "4e", 0.1317, 0.1143, 0.145], ["C", "4e", 0.1972, 0.0378, 0.2612], ["C", "4e", 0.2261, 0.1702, 0.0511], ["C", "4e", 0.3455, 0.0291, 0.2805], ["C", "4e", 0.3736, 0.1569, 0.0766], ["H", "4e", 0.0563, 0.7004, 0.456], ["H", "4e", 0.0804, 0.5914, 0.3096], ["H", "4e", 0.13, -0.0114, 0.3348], ["H", "4e", 0.1814, 0.2241, 0.9595], ["H", "4e", 0.4006, 0.5239, 0.8685], ["H", "4e", 0.4505, 0.1996, 0.0089], ["H", "4e", 0.4561, 0.579, 0.29], ["O", "4e", 0.1123, 0.6252, 0.0943], ["O", "4e", 0.2735, 0.5449, 0.2465], ["O", "4e", 0.3435, 0.6555, 0.0674], ["N", "4e", 0.0121, 0.6313, 0.3761], ["N", "4e", 0.2435, 0.6098, 0.1345], ["N", "4e", 0.4318, 0.0895, 0.1902]], "relaxed_in": "r²SCAN+rVV10", "starting_structure": "a measured one from the Crystallography Open Database"}, "values": {"band_gap_eV": 4.6, "gap_type": "direct", "valence_top_at": "zone-boundary point k = (0.5, 0, 0)", "conduction_bottom_at": "zone-boundary point k = (0.5, 0, 0)", "least_direct_gap_eV": 4.6, "band_gap_with_spin_orbit_eV": 4.6}, "ground_state": {"method": "r²SCAN+rVV10", "program": "dft", "energy_above_hull_meV_per_atom": 359, "band_gap_eV": 3.72, "magnetic_order": "none"}, "notes_on_the_results": {"notes": ["Spin–orbit coupling doesn't change the gap in r²SCAN on this structure, and so is taken not to change HSE06's.", "The remaining notes are on the crystal's structure and ground state.", "Its volume ends 5% smaller than in the measured structure from which it began. The calculation leaves out thermal and zero-point expansion."]}, "run_times": {"this_property": ["HSE06 single point with band energies (72 atoms, 12 k-points, bands at 7 k-points): 44 s on 32 vCPUs (Intel Xeon).", "r²SCAN single point, 2 runs (72 atoms): 19 s (18 k-points) and 20 s (72 k-points) on 16 vCPUs (Intel Xeon).", "r²SCAN single point with band energies, 3 runs (72 atoms, 18 k-points): from 18 s (bands at 20 k-points) to 37 s (bands at 68 k-points) on 16 vCPUs (Intel Xeon), summing to 90 s.", "r²SCAN+SOC single point with band energies (72 atoms, 18 k-points, with a search for the band edges over many further k-points): 20 s on 16 vCPUs (AMD EPYC).", "Together these used 63 vCPU-minutes.", "Of these, the runs added for a study of the band edges with spin–orbit coupling (methods run: r²SCAN, r²SCAN+SOC) used 40 vCPU-minutes.", "A calculation may also rest on runs that weren't added for it."]}}